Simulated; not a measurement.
{"formula": "Na4Zr2Ge3O12", "space_group": "R-3c", "property": "effective masses", "method": {"name": "r²SCAN without spin–orbit coupling or phonons, as the bare bands' conductivity masses, averaged over each edge's carriers at 300 K", "program": "The DFT code and BoltzTraP2 26.3.1", "known_error": "In our tests against HSE06 with spin–orbit coupling, r²SCAN's mean masses were 8% off for the electrons of 12 semiconductors and 13% off for the holes of nine, which were mostly too light."}, "notes": ["A carrier's mass is the harmonic mean over directions.", "The distance to the next band is the least at one k-point, among the states within 0.1 eV of the edge.", "The remaining notes are on the crystal's structure and ground state.", "The gap in r²SCAN is typically 20 to 30% too narrow, by our tests."], "structure": {"cell": {"a": 9.502, "c": 22.302}, "sites": [["Na", "6b", 0, 0, 0], ["Na", "18e", 0.3794, 0, 0.25], ["Zr", "12c", 0, 0, 0.1438], ["Ge", "18e", 0.7044, 0, 0.25], ["O", "36f", 0.0141, 0.1962, 0.6864], ["O", "36f", 0.0182, 0.1784, 0.4192]], "relaxed_in": "r²SCAN", "starting_structure": "a calculated one from the Materials Project"}, "values": {"electron_mass_mₑ": 0.5, "electron_masses_by_direction_mₑ": {"in the ab plane": 0.49, "along c": 0.53}, "electron_density_of_states_mass_mₑ": 0.49, "effective_density_of_conduction_states_at_300_K_per_cm3": 8.7e+18, "conduction_bottom_at": "Γ", "distance_to_the_next_conduction_band_eV": 0.34, "hole_mass_mₑ": 2.8, "hole_masses_by_direction_mₑ": {"in the ab plane": 2.1, "along c": 7.2}, "hole_density_of_states_mass_mₑ": 2.9, "effective_density_of_valence_states_at_300_K_per_cm3": 1.3e+20, "valence_top_at": "Γ", "distance_to_the_next_valence_band_eV": 0.03}, "ground_state": {"method": "r²SCAN", "program": "dft", "energy_above_hull_meV_per_atom": 14, "magnetic_order": "none"}, "notes_on_the_results": {"notes": ["The remaining notes are on the crystal's structure and ground state.", "The crystal's relaxation began in space group R-3 with 42 atoms in the primitive cell, and ended within 0.03 Å of the higher symmetry of space group R-3c."]}, "run_times": {"this_property": ["r²SCAN single point with band energies, 5 runs (42 atoms, 16 k-points): from 11 s (bands at 18 k-points) to 2.1 min (bands at 320 k-points) on 16 vCPUs (AMD EPYC), summing to 5.0 min.", "BoltzTraP2, band interpolation and Boltzmann transport (42 atoms, 11 bands, 244 irreducible k-points): 5 s on 4 vCPUs (AMD EPYC).", "Together these used 80 vCPU-minutes."]}}